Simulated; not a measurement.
{"formula": "Sc3AlO6", "space_group": "Cmc2_1", "property": "electronic permittivity and Born charges", "method": {"name": "HSE06 perturbation theory, with the ions held, on the structure from r²SCAN", "program": "dft", "known_error": "In our tests of HSE06 on 19 crystals without moments, the electronic permittivity was typically 2% from the measured one, and at worst 35% too low."}, "notes": ["The indices and the reflectance, at normal incidence, hold well below the gap and above the vibrations, and the polarisability is by Clausius and Mossotti's relation. A single permittivity is a mean over directions, and the single index and the reflectance follow from the mean electronic permittivity. The principal indices are listed lowest first, and the birefringence is their spread.", "Tensors have x along a and y in the plane of a and b, and a Born tensor is that of the atom at its site's listed position, with a row for each direction of the field. An element's sites are numbered in the structure's order.", "The structure's stability wasn't tested in HSE06.", "The remaining notes are on the crystal's structure and ground state.", "The gap in r²SCAN is typically 20 to 30% too narrow, by our tests."], "caution": "The crystal's structure or ground state is in some doubt; see the notes after the results.", "structure": {"cell": {"a": 8.264, "b": 10.385, "c": 5.065}, "sites": [["Sc", "4a", 0, 0.1003, 0], ["Sc", "8b", 0.192, 0.3962, 0.0557], ["Al", "4a", 0, 0.3023, 0.585], ["O", "4a", 0, 0.2861, 0.2408], ["O", "4a", 0, 0.4574, 0.7288], ["O", "8b", 0.1595, 0.2305, 0.7631], ["O", "8b", 0.1618, 0.0227, 0.2779]], "relaxed_in": "r²SCAN", "starting_structure": "a calculated one from the Alexandria database"}, "values": {"electronic_permittivity": 3.89, "refractive_index": 1.97, "principal_refractive_indices": [1.954, 1.98, 1.981], "birefringence": 0.027, "reflectance_below_the_gap": 0.107, "electronic_polarisability_Å3_per_formula_unit": 12.7, "electronic_permittivity_tensor": [[3.92, 0, 0], [0, 3.82, 0], [0, 0, 3.92]], "born_charges_e": [{"site": "Sc1", "mean": 3.65, "tensor": [[3.73, 0, 0], [0, 3.5, -0.15], [0, -0.28, 3.73]]}, {"site": "Sc2", "mean": 3.73, "tensor": [[3.85, 0.27, 0.07], [0.25, 3.68, -0.08], [0.15, -0.06, 3.66]]}, {"site": "Al", "mean": 2.64, "tensor": [[2.44, 0, 0], [0, 2.59, -0.18], [0, 0, 2.88]]}, {"site": "O1", "mean": -2.24, "tensor": [[-2.12, 0, 0], [0, -2.2, 0.06], [0, 0.02, -2.39]]}, {"site": "O2", "mean": -2.21, "tensor": [[-2.28, 0, 0], [0, -2.27, 0.22], [0, 0.26, -2.07]]}, {"site": "O3", "mean": -2.21, "tensor": [[-2.16, 0.17, 0.19], [0.25, -2.4, -0.26], [0.29, -0.25, -2.06]]}, {"site": "O4", "mean": -2.45, "tensor": [[-2.57, -0.06, -0.34], [-0.04, -2.09, -0.19], [-0.25, -0.12, -2.67]]}]}, "ground_state": {"method": "r²SCAN", "program": "dft", "energy_above_hull_meV_per_atom": 73, "magnetic_order": "none"}, "notes_on_the_results": {"notes": ["The remaining notes are on the crystal's structure and ground state.", "The crystal lies 73 meV per atom above another structure of this formula, one from Alexandria in space group R-3."]}, "run_times": {"this_property": ["HSE06 single point (20 atoms, 16 k-points): 19 s on 16 vCPUs (Intel Xeon).", "HSE06 DFPT permittivity and Born charges with their ground state (20 atoms, 16 k-points, further k-points of its own for the field's response): 46 s on 16 vCPUs (AMD EPYC).", "Together these used 17 vCPU-minutes."]}}